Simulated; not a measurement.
{"material": "A free film of polar orthorhombic (Pca2₁) ZrO2 with (101) faces, 8 layers of cations thick, at +3% biaxial strain, with 1 × (OH⁻ added on the polarisation's positive face and H⁺ added on its negative one) in the cell", "series": ["A free film of polar orthorhombic (Pca2₁) ZrO2 with (101) faces, 8 layers of cations thick, with 1 × (OH⁻ added on the polarisation's positive face and H⁺ added on its negative one) in the cell. What changes is the strain.", "A free film of polar orthorhombic (Pca2₁) ZrO2 with (101) faces, 8 layers of cations thick, at +3% biaxial strain. What changes is what cancels the polarisation's bound charge.", "A free film of a compound in the phase polar orthorhombic (Pca2₁) with (101) faces, 8 layers of cations thick, at +3% biaxial strain, with 1 × (OH⁻ added on the polarisation's positive face and H⁺ added on its negative one) in the cell. What changes is the compound."], "method": "Plane-wave PAW DFT in VASP 6.6.1, with static nuclei and a 600 eV cutoff, on a neutral periodic film of Zr16O33H2 with 14 Å of vacuum and a dipole correction. It was cut from the crystal's r²SCAN+rVV10 structure (indexed on a cell of 5.273, 5.062 and 5.085 Å at 90.0°, 90.0° and 90.0°), with a face of 5.214 × 7.545 Å at 90.0°. Energies are on a 2×1 k-mesh that is shifted off Γ. Levels are on a 2×2 one with Γ, which can miss a band's edge, and so are HSE06's energies, as differences from r²SCAN+rVV10's. One-shot HSE06 is HSE06's energy and levels on r²SCAN+rVV10's orbitals, without self-consistency. There is no vibrational energy, substrate or electrode. The learned potential PET-MAD, with an electrostatic term of ours, relaxed 792 arrangements of a face on 1 cut of the crystal, with the inside held, and then 38 whole films. It also relaxed 2 starts made from the forms that like films take at another thickness or strain, in a smaller cell or in a like compound. With steps from PET-MAD, r²SCAN+rVV10 relaxed 3 structures, and this is the lowest that keeps the phase. The others ended +0.18 and +0.23 eV from it. No larger cell was searched, and no other phase unless this film or a like one fell into it. Every atom was free, with no symmetry. The other functionals' values are single points on that structure and on its crystal's. By our own marks, a film keeps its phase if at most a twentieth of its middle layers' bonds break, as few are new, and as vectors they lie within 0.35 Å of the crystal's on average. A bond that moves by over 1.2 Å counts as broken.", "known_errors": ["We have no measured energy for this sort of ending.", "The crystals' ionisation energies in HSE06, one-shot or self-consistent, against 9 from photoemission on oxides and GaN: 7% off on average (our mark is 10%), and 3 are too large in size; the changes between them are 71% off (mark 50%), and 24 of 27 go the right way. This missed our marks.", "A search with twice the effort, from another seed, found a lower form, by over 0.02 J/m², in 3 of 34 films with an ending or moved ions that keep their phase. The largest gain was 0.09 J/m², or 8% of their mean surface energy.", "The records give the forms so found, but a film with no such start may have missed as much.", "With hydrogen on the faces, the levels depend on which of several nearly tied arrangements is lowest. In 33 of our first 94 watered films with several forms, those within 0.1 eV of each other differed by over 0.5 eV in the vacuum's step, and by up to 1.9 eV, or 30% of an ionisation energy.", "In PBEsol, Quantum ESPRESSO's energies for each area differ from VASP's by 1.1% on average, in 82 of our bare films.", "On average over the 319 of our bare ZrO2 films that had both, one-shot HSE06 differs from self-consistent HSE06 by 0.2% in the energy for each area, +0.05 eV (+0.6%) in the ionisation energy and +0.12 eV (+2.4%) in the gap."], "doubts": ["Some of these results are doubtful; see the notes after them."], "thickness_at_the_crystal's_density_nm": 1.43, "r²SCAN+rVV10_phase": "Of the 81 bonds that its middle has as cut, it has broken 0, and it has made 1 new. As vectors they lie 0.12 Å from the crystal's. The coordination there is 6.6. So it keeps its phase.", "energies": {"about": "The film's energy over that of its crystal under the same strain and the gases, for the area of its two faces, so it's their mean. The cell takes up 1 H2O, as free molecules at 0 K.", "surface_energy_J_per_m2": {"r²SCAN+rVV10": 1.382, "r²SCAN": 1.182, "PBEsol": 1.097, "LDA": 1.245, "one-shot HSE06": 1.094, "HSE06": 1.092, "spread_as_percent_of_the_main_value": 21}, "the_compound's_usual_phase": "monoclinic (P2₁/c)", "the_film's_energy_over_that_phase's_crystal_and_the_gases_meV_per_cation": {"r²SCAN+rVV10": 521.4, "r²SCAN": 463.9, "PBEsol": 457.3, "LDA": 522.2, "one-shot HSE06": 462.1, "HSE06": 461.2}, "its_own_crystal's_part_of_that_meV_per_cation": {"r²SCAN+rVV10": 97.3, "r²SCAN": 101.1, "PBEsol": 120.7, "LDA": 140.1, "one-shot HSE06": 126.4, "HSE06": 126.2}, "energy_of_the_change_from_the_bare_film_eV": {"for": "each pair of charges", "r²SCAN+rVV10": -2.421, "r²SCAN": -2.317, "PBEsol": -2.038, "LDA": -2.189, "one-shot HSE06": -2.031, "HSE06": -2.033, "methods_agree_on_the_sign": "yes"}}, "r²SCAN+rVV10_stress": {"about": "The film's stress beyond its crystal's, as the mean of its two faces. It's positive where a face would shrink, and x is along the cell's first axis.", "surface_stress_N_per_m": {"xx": -2.03, "yy": 2.57, "xy": -0.46}, "the_crystal's_own_GPa": {"xx": 11.0, "yy": 6.55, "xy": 0.04}}, "r²SCAN+rVV10_polarisation": {"the_crystal's_bound_charge_by_formal_charges": "0.75 e on each face of the cell (31 μC/cm²), positive on the bottom", "opposite_charge_of_the_moved_ions_e": 1, "cations'_mean_shift_against_the_anions_along_x_y_and_the_normal_A": {"in_the_crystal": [0.0, -0.168, -0.167], "in_the_film's_middle": [-0.001, -0.175, -0.202]}, "about_that_shift": "The film's is the crystal's, plus the mean change in each middle cation's offset from the centre of the 8 anions that are its nearest in the unstrained crystal.", "that_shift_in_the_middle_along_the_crystal's_as_percent_of_it": 112}, "levels_eV": {"the_top's_vacuum_over_the_bottom's": {"r²SCAN+rVV10": -1.55, "r²SCAN": -1.57, "PBEsol": -1.38, "LDA": -1.36, "HSE06": -1.78}, "about_the_edges": "Against the vacuum beside each face. The film's own edges are its last filled and first empty levels, wherever in the film they lie. The crystal's edges are those of the bulk, placed by the mean potential at the middle layers' cations, so they leave out surface states and confinement.", "the_film's_own_edges": {"r²SCAN+rVV10": {"top": {"ionisation_energy": 5.48, "electron_affinity": 1.99}, "bottom": {"ionisation_energy": 7.04, "electron_affinity": 3.55}, "gap": 3.49}, "one-shot HSE06": {"top": {"ionisation_energy": 6.23, "electron_affinity": 1.55}, "bottom": {"ionisation_energy": 7.79, "electron_affinity": 3.11}, "gap": 4.68}, "HSE06": {"top": {"ionisation_energy": 6.02, "electron_affinity": 1.59}, "bottom": {"ionisation_energy": 7.8, "electron_affinity": 3.36}, "gap": 4.43}}, "the_crystal's_edges": {"r²SCAN+rVV10": {"top": {"ionisation_energy": 5.88, "electron_affinity": 1.61}, "bottom": {"ionisation_energy": 7.44, "electron_affinity": 3.17}, "gap": 4.28}, "one-shot HSE06": {"top": {"ionisation_energy": 6.62, "electron_affinity": 1.12}, "bottom": {"ionisation_energy": 8.18, "electron_affinity": 2.68}, "gap": 5.5}, "HSE06": {"top": {"ionisation_energy": 6.49, "electron_affinity": 1.08}, "bottom": {"ionisation_energy": 8.27, "electron_affinity": 2.86}, "gap": 5.41}}, "change_in_the_crystal's_ionisation_energy_from_the_bare_film_as_the_faces'_mean": {"r²SCAN+rVV10": 0.36, "one-shot HSE06": 0.36, "HSE06": 0.4, "methods_agree_on_the_sign": "yes"}}, "r²SCAN+rVV10_structure": {"about": "Coordinations are Hoppe's effective ones, with their weighted bond lengths. An anion's charge is Bader's, with its hydrogens'. A face's anions are those down to 1.2 Å under its outer layer of cations.", "space_group_within_0.05_A": "P1", "its_cut_leaves_two_like_faces": false, "the_crystal": {"coordination": 6.5, "bond_A": 2.156, "bader_charge_e": 2.68, "anions": ["4 O on 3 cations at 2.13 Å, -1.34 e", "4 O on 4 cations at 2.23 Å, -1.35 e"]}, "layers_of_cations_from_the_top": {"coordination": [4.7, 6.3, 6.5, 6.6, 6.6, 6.7, 6.0, 5.6], "bond_A": [2.076, 2.157, 2.157, 2.162, 2.16, 2.16, 2.134, 2.106], "bader_charge_e": [2.6, 2.68, 2.68, 2.68, 2.68, 2.68, 2.65, 2.64]}, "spacings_between_them_A": [1.561, 1.898, 1.738, 1.824, 1.722, 1.98, 1.337], "their_changes_from_the_crystal's_percent": [-12.6, 6.3, -2.6, 2.2, -3.5, 10.9, -25.1], "each_face's_anions_and_any_foreign_ones_inside": {"top": ["1 O on 2 cations at 1.99 Å, -1.25 e", "3 O on 3 cations at 2.19 Å, -1.32 e", "1 OH on 2 cations at 2.28 Å, -0.72 e"], "bottom": ["1 O on 2 cations at 1.99 Å, -1.23 e", "3 O on 3 cations at 2.14 Å, -1.31 e", "1 OH on 1 cation at 1.94 Å, -0.63 e"]}, "cell_A": [[5.214, 0.0, 0.0], [0.0, 7.545, 0.0], [0.0, 0.0, 29.7]], "fractional_positions": {"H": "0.0794 0.9720 0.7638; 0.0549 0.1690 0.2362", "O": "0.8955 0.9724 0.7593; 0.5733 0.4702 0.7321; 0.0592 0.5996 0.7260; 0.4735 0.0048 0.7238; 0.0550 0.2279 0.6950; 0.4639 0.7295 0.6707; 0.9324 0.8510 0.6668; 0.5181 0.2560 0.6637; 0.9435 0.4928 0.6338; 0.5342 0.9855 0.6112; 0.0641 0.1083 0.6063; 0.4787 0.5162 0.6044; 0.0643 0.7528 0.5730; 0.4732 0.2454 0.5513; 0.9416 0.3675 0.5458; 0.5310 0.7748 0.5446; 0.9392 0.0123 0.5122; 0.5346 0.5041 0.4921; 0.0612 0.6241 0.4855; 0.4676 0.0324 0.4851; 0.0685 0.2724 0.4524; 0.4648 0.7673 0.4316; 0.5427 0.2857 0.4252; 0.9359 0.8835 0.4251; 0.0006 0.5292 0.3834; 0.5015 0.5408 0.3706; 0.5225 0.0252 0.3699; 0.0400 0.1299 0.3641; 0.0082 0.7992 0.3256; 0.4191 0.2888 0.3133; 0.4729 0.7822 0.3089; 0.9123 0.4153 0.3032; 0.1047 0.0655 0.2527", "Zr": "0.7135 0.2214 0.7234; 0.7480 0.7448 0.7214; 0.2600 0.4852 0.6758; 0.2678 0.0041 0.6639; 0.7300 0.7350 0.6091; 0.7468 0.2718 0.6028; 0.2710 0.9965 0.5502; 0.2613 0.5280 0.5447; 0.7313 0.2514 0.4892; 0.7436 0.7887 0.4828; 0.2850 0.5066 0.4326; 0.2525 0.0464 0.4235; 0.7109 0.7796 0.3671; 0.7264 0.3022 0.3556; 0.2134 0.5526 0.3214; 0.2571 0.0193 0.3113"}}, "notes_on_the_results": {"doubts": ["The bare film that its change counts from is only metastable, 0.12 J/m² over one that has left the phase, in r²SCAN+rVV10."]}, "run_times": ["a crystal's r²SCAN+rVV10 relaxation in VASP, with steps from PET-MAD, 3 runs (12 atoms): 274 to 1,361 s each on 16 vCPUs (AMD EPYC, Intel Xeon).", "a search of the faces with the learned potential PET-MAD, 5 runs (48 to 51 atoms): 221 to 421 s each on 16 vCPUs (AMD EPYC, Intel Xeon).", "a film's r²SCAN+rVV10 relaxation in VASP, with steps from PET-MAD, 7 runs (48 to 51 atoms): 558 to 1,314 s each on 16 vCPUs (AMD EPYC, Intel Xeon).", "relaxations with the learned potential PET-MAD, 6 runs (48 to 51 atoms): 27 to 151 s each on 8 vCPUs (AMD EPYC, Intel Xeon).", "a film's single points in VASP, in r²SCAN+rVV10, r²SCAN, PBEsol and the LDA, with Bader's charges by critic2, 2 runs (48 to 51 atoms): 570 to 665 s each on 16 vCPUs (AMD EPYC, Intel Xeon).", "a film's one-shot HSE06 single point in VASP, after one in r²SCAN+rVV10, 2 runs (48 to 51 atoms): 959 to 980 s each on 16 vCPUs (AMD EPYC).", "a film's HSE06 single point in VASP, after one in r²SCAN+rVV10, 2 runs (48 to 51 atoms): 5,266 to 5,508 s each on 32 vCPUs (AMD EPYC).", "a crystal's single points in VASP, in r²SCAN+rVV10, r²SCAN, PBEsol and the LDA, with Bader's charges by critic2, 2 runs (12 atoms): 180 to 398 s each on 8 vCPUs (AMD EPYC).", "a crystal's one-shot HSE06 single point in VASP, after one in r²SCAN+rVV10, 4 runs (12 atoms): 143 to 209 s each on 8 vCPUs (AMD EPYC, Intel Xeon).", "a crystal's HSE06 single point in VASP, after one in r²SCAN+rVV10, 4 runs (12 atoms): 1,148 to 1,369 s each on 32 vCPUs (AMD EPYC).", "a crystal's single points in VASP, in r²SCAN+rVV10, r²SCAN, PBEsol and the LDA, with Bader's charges by critic2, 2 runs (12 atoms): 179 to 240 s each on 16 vCPUs (AMD EPYC).", "a molecule's r²SCAN+rVV10 relaxation in VASP, and its single points in the other functionals (3 atoms): 457 s on 16 vCPUs (AMD EPYC)."]}